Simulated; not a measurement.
{"what": "The least recoil energy that knocks HfBr₃ off a surface, as in sputtering and in the ion step of plasma atomic layer etching", "surface": "bare monoclinic HfO₂(-111), then modified (O replaced by 2 Br: 9 in the cell, or 6.9 per nm²)", "kick": "It's given to the group HfBr₃, led by its Hf, along the outward normal. All its atoms get the same velocity, whereas a real collision usually hits one. Of a recoil of the Hf alone, only 43% would be the motion of the group as a whole, so its threshold could be quite different.", "series": "Other records change the material, its ending, the modifier, its coverage, the kicked atoms or the angle.", "method": "Born–Oppenheimer molecular dynamics in plane-wave PAW DFT, with r²SCAN in VASP, a cutoff of 400 eV and no dipole correction. It has Γ alone, Gaussian smearing of 0.08 eV, whose free energy it follows, and the PAW files Br, Hf_pv and O.", "search": "The kicked atoms are given one common velocity, and the rest start still, at 0 K. Velocity Verlet moves them on VASP's forces, with no thermostat and a time step that keeps each move under about 0.1 Å. As bonds stretch, the electrons are solved again from spin-polarised starts, and a lower state is taken. A trial near the threshold then goes back to about where that state became the lower. The energy that it still gains is added to the outward motion of the kicked atoms and their ligands. A trial ends once the leading atom has turned back, or has come clear, with whatever it carries, by 2.5 Å more than the covalent radii's sum and at least 4 Å, or by 0.8 Å less once it's over the whole slab and pulled by under 0.2 eV/Å. One that does neither in 1.6 ps or 700 steps, or that nears the slab's next image, counts as not leaving. One that is clear counts as leaving if it has energy to spare. That is its kinetic energy along the normal, less the binding that remains and the numerical drift of the total energy, of which a hot molecule, or one with atoms that weren't kicked, is charged only its rise's share. The binding comes from the slab and the fragment calculated apart, each neutral and as it stands. Kicks are tried until one that takes it off and one that doesn't lie within 6%. That assumes that a stronger kick never does less, which can fail where the atom runs into others or can take them with it. Where that seemed likely, a weaker kick was tried too.", "limits": "This is one site and one direction, and counts only the first flight. What leaves is taken to be neutral, and the electrons stay in their lowest state that was found. Their total spin is free to change, which a real flight may be too quick for, and would then cost more. There are no vibrations, which would spread the threshold, and no spin–orbit coupling, which would lower it for a heavy open-shell atom. It isn't the ion energy at which sputtering begins, since an ion passes on only part of its energy, and that has to be turned outwards.", "check_against_measurements": "Three thresholds in r²SCAN were checked against electron-beam damage. A threshold's largest part is the energy to free an atom, which was checked by 24 elements' cohesive energies, without zero-point or spin–orbit terms. In r²SCAN those are a mean of 0.36 eV (6%) off, and the differences between elements 0.51 eV (25%), of which 94% have the right sign. The three thresholds meet the marks that were set beforehand, and those differences miss theirs, of 20%. Neither check has a surface of this sort, so it's unchecked.", "slab": "Hf₃₆Br₁₈O₆₃, over 131 Å². The slab was cut from the bulk crystal, with 3 trilayers, of which the lowest is held. Its back is bare and relaxed. The modified layer is the lowest, in r²SCAN+rVV10 in our DFT code, of those that learned potentials proposed after 25,738 trial structures. A plasma leaves a layer that is less ordered, and often thicker. Its lattice is r²SCAN+rVV10's, from our DFT code. Its free atoms were relaxed in r²SCAN in VASP, to a largest force of 0.04 eV/Å.", "threshold_in_r²SCAN": {"no_threshold": "Every kick down to 0.2325 eV took the Hf off, as HfBr₄. After the three weaker ones, down to 0.1919 eV, that molecule was off the slab and still rising when the time ran out, with 0.17 to 0.19 eV, so it would probably have left too. No weaker kick was tried."}, "the_kicked_atoms": {"about": "In r²SCAN, before the kick. Bonds are judged by distance, up to 1.25 times the covalent radii's sum, but none is counted between a compound's cations, and only one for an H on a non-metal. Bader's charges scatter by about 0.1 e between like atoms.", "kicked_mass_Da": 418.2, "depth_of_the_Hf_under_the_highest_atom_Å": 1.45, "bonds_to_the_rest_Å": {"Hf–Br": [2.64, 2.85, 3.22]}, "bonds_within_the_group_Å": {"Hf–Br": [2.44, 2.46, 2.46]}, "Bader_charges_e": {"the_kicked_Hf": 2.16, "the_whole_group": 0.62, "mean_of_the_atoms_that_hold_it": {"Br": -0.63}}, "the_slab's_gap_on_these_k_points_eV": 3.13}, "frozen_removal_energy": {"about": "The energy to take the kicked atoms far away with every atom frozen, theirs and the slab's, as single points on the r²SCAN structure. The slab and the free atoms are each neutral, and each the lowest that a few starting spins led to. The other methods start from r²SCAN's electronic states, and only rVV10 has long-range dispersion. Nothing relaxes, so it's more than a desorption energy.", "eV": {"r²SCAN": 4.68, "r²SCAN+rVV10": 5.16, "PBEsol": 4.68, "RPBE": 3.58, "HSE06": 4.53}, "the_methods": "agree that it costs energy", "spread_eV": 1.59, "spread_%_of_r²SCAN's": 33.9, "moments_in_r²SCAN_μB": {"free HfBr₃": 1, "the slab that is left": 0.99}}, "trials_in_r²SCAN": [{"kick_eV": 0.1919, "outcome": "HfBr₄ hadn't come clear when the time ran out, though any bonds to the slab were stretched far or broken", "after_fs": 1601, "steps_calculated": 535, "highest_rise_of_the_group's_centre_Å": 3.28, "drift_of_the_total_energy_%_of_the_kick": -22.4}, {"kick_eV": 0.2181, "outcome": "HfBr₄ hadn't come clear when the time ran out, though any bonds to the slab were stretched far or broken", "after_fs": 1601, "steps_calculated": 535, "highest_rise_of_the_group's_centre_Å": 3.4, "drift_of_the_total_energy_%_of_the_kick": -19.0}, {"kick_eV": 0.2252, "outcome": "HfBr₄ hadn't come clear when the time ran out, though any bonds to the slab were stretched far or broken", "after_fs": 1601, "steps_calculated": 535, "highest_rise_of_the_group's_centre_Å": 3.49, "drift_of_the_total_energy_%_of_the_kick": -17.2}, {"kick_eV": 0.2325, "outcome": "HfBr₄ leaves", "after_fs": 1379, "steps_calculated": 461, "highest_rise_of_the_group's_centre_Å": 3.02, "kinetic_energy_along_the_normal_eV": 0.19, "binding_that_remains_eV": 0.06, "spare_eV": 0.13, "drift_of_the_total_energy_%_of_the_kick": -11.7}, {"kick_eV": 0.2478, "outcome": "HfBr₄ leaves", "after_fs": 1364, "steps_calculated": 456, "highest_rise_of_the_group's_centre_Å": 3.06, "kinetic_energy_along_the_normal_eV": 0.19, "binding_that_remains_eV": 0.06, "spare_eV": 0.13, "drift_of_the_total_energy_%_of_the_kick": -9.7}, {"kick_eV": 0.3199, "outcome": "HfBr₄ leaves", "after_fs": 1226, "steps_calculated": 410, "highest_rise_of_the_group's_centre_Å": 3.08, "kinetic_energy_along_the_normal_eV": 0.21, "binding_that_remains_eV": 0.06, "spare_eV": 0.15, "drift_of_the_total_energy_%_of_the_kick": -4.0}, {"kick_eV": 0.5332, "outcome": "HfBr₄ leaves", "after_fs": 1112, "steps_calculated": 372, "highest_rise_of_the_group's_centre_Å": 3.5, "kinetic_energy_along_the_normal_eV": 0.28, "binding_that_remains_eV": 0.04, "spare_eV": 0.23, "drift_of_the_total_energy_%_of_the_kick": -1.2}, {"kick_eV": 0.8886, "outcome": "HfBr₄ leaves", "after_fs": 965, "steps_calculated": 323, "highest_rise_of_the_group's_centre_Å": 3.96, "kinetic_energy_along_the_normal_eV": 0.44, "binding_that_remains_eV": 0.03, "spare_eV": 0.4, "drift_of_the_total_energy_%_of_the_kick": 5.4}, {"kick_eV": 1.481, "outcome": "HfBr₄ leaves", "after_fs": 635, "steps_calculated": 213, "highest_rise_of_the_group's_centre_Å": 3.58, "kinetic_energy_along_the_normal_eV": 0.8, "binding_that_remains_eV": 0.04, "spare_eV": 0.74, "drift_of_the_total_energy_%_of_the_kick": 4.9}, {"kick_eV": 2.468, "outcome": "HfBr₄ leaves", "after_fs": 536, "steps_calculated": 180, "highest_rise_of_the_group's_centre_Å": 4.17, "kinetic_energy_along_the_normal_eV": 1.46, "binding_that_remains_eV": 0.06, "spare_eV": 1.37, "drift_of_the_total_energy_%_of_the_kick": 4.4}, {"kick_eV": 4.114, "outcome": "HfBr₄ leaves", "after_fs": 386, "steps_calculated": 130, "highest_rise_of_the_group's_centre_Å": 4.1, "kinetic_energy_along_the_normal_eV": 2.67, "binding_that_remains_eV": 0.02, "spare_eV": 2.61, "drift_of_the_total_energy_%_of_the_kick": 2.6}, {"kick_eV": 6.856, "outcome": "HfBr₄ leaves", "after_fs": 296, "steps_calculated": 100, "highest_rise_of_the_group's_centre_Å": 4.17, "kinetic_energy_along_the_normal_eV": 4.7, "binding_that_remains_eV": 0.02, "spare_eV": 4.61, "drift_of_the_total_energy_%_of_the_kick": 2.1}], "the_slowest_flight_that_left": {"about": "In r²SCAN, after the kick of 0.2325 eV. The rise, the kinetic energy and the pull are along the normal, for the centre of mass of the kicked atoms with any ligands that hung on them, less any that have broken away. Their moment is that within the PAW spheres, which hold only part of it.", "columns": ["fs", "rise_Å", "kinetic_energy_eV", "the_cell's_potential_energy_eV", "pull_back_eV_per_Å", "moment_μB"], "rows": [[260.04, 0.5, 0.01, 0.14, 0.18, 0.0], [653.02, 1.01, 0.15, -0.15, -0.17, 0.0], [824.02, 1.5, 0.2, -0.24, -0.02, 0.0], [989.01, 2.01, 0.19, -0.29, 0.1, 0.0], [1166.01, 2.5, 0.14, -0.21, 0.03, 0.0], [1373.0, 3.01, 0.12, -0.17, 0.06, 0.0]], "hardest_pull_eV_per_Å": 0.7, "at_a_rise_of_Å": 0.2, "as_HfBr₄_comes_clear": {"angle_from_the_normal_deg": 17, "kinetic_energy_of_its_sideways_motion_eV": 0.02, "kinetic_energy_of_its_rotation_and_vibration_eV": 0.11, "kinetic_energy_of_the_slab_eV": 0.07, "largest_move_of_an_atom_of_the_slab_Å": 0.54}}, "tests_of_the_method": {"The frozen removal energy in r²SCAN on a shifted 2×2 mesh": {"eV": 4.68, "difference_eV": -0.01, "difference_%": -0.1}}, "structure": {"about": "In Å, with atoms counted from 0.", "cell": [[11.87, 0.0, 0.0], [-4.945, 11.033, 0.0], [0.0, 0.0, 27.4]], "symbols": ["O", "O", "O", "O", "O", "O", "O", "O", "O", "Hf", "Hf", "Hf", "O", "O", "O", "Hf", "Hf", "Hf", "Hf", "Hf", "Hf", "O", "O", "O", "Hf", "Hf", "Hf", "O", "O", "O", "O", "O", "O", "O", "O", "O", "O", "O", "O", "O", "O", "O", "O", "O", "O", "Hf", "Hf", "Hf", "O", "O", "O", "Hf", "Hf", "Hf", "Hf", "Hf", "Hf", "O", "O", "O", "Hf", "Hf", "Hf", "O", "O", "O", "O", "O", "O", "O", "O", "O", "O", "O", "O", "O", "O", "O", "Hf", "Hf", "Hf", "O", "Hf", "Hf", "Hf", "Hf", "O", "Hf", "O", "O", "Br", "Br", "Br", "Br", "Br", "Br", "Br", "Br", "Br", "Br", "Br", "O", "O", "O", "Hf", "Hf", "O", "Hf", "Hf", "O", "Br", "Br", "Br", "Br", "Br", "Br", "Br"], "positions": [[-3.286, 10.529, 2.0], [2.319, 6.852, 2.0], [7.924, 3.174, 2.0], [4.985, 4.093, 2.448], [10.59, 0.416, 2.448], [-0.62, 7.771, 2.448], [4.385, 0.5, 2.553], [5.045, 7.855, 2.553], [-1.22, 4.177, 2.553], [-1.768, 9.662, 2.904], [3.837, 5.984, 2.904], [9.442, 2.306, 2.904], [2.559, 4.306, 2.949], [8.164, 0.628, 2.949], [-3.046, 7.983, 2.949], [3.79, 2.556, 3.16], [4.451, 9.911, 3.16], [-1.815, 6.234, 3.16], [0.645, 3.773, 3.445], [6.25, 0.095, 3.445], [6.91, 7.45, 3.445], [1.771, 1.988, 3.136], [2.431, 9.343, 3.136], [8.036, 5.665, 3.136], [0.579, 0.316, 3.425], [1.239, 7.671, 3.425], [6.844, 3.994, 3.425], [5.826, 2.098, 3.943], [6.486, 9.454, 3.943], [0.221, 5.776, 3.943], [0.09, 9.564, 4.154], [5.695, 5.886, 4.154], [-0.571, 2.208, 4.154], [-2.697, 10.416, 4.492], [2.908, 6.738, 4.492], [8.513, 3.06, 4.492], [3.736, 2.932, 5.121], [4.365, 10.261, 5.144], [-1.847, 6.571, 5.122], [1.057, 3.866, 5.491], [6.639, 0.067, 5.468], [7.279, 7.512, 5.487], [0.222, 0.276, 5.745], [0.943, 7.658, 5.738], [6.48, 3.979, 5.736], [5.509, 2.022, 6.033], [6.1, 9.413, 6.074], [-0.118, 5.686, 6.045], [4.209, 0.433, 6.124], [4.86, 7.795, 6.258], [-1.343, 4.091, 6.235], [0.373, 9.608, 6.202], [5.998, 5.936, 6.271], [-0.286, 2.27, 6.278], [-2.677, 10.902, 6.445], [2.939, 7.188, 6.485], [8.512, 3.451, 6.5], [-1.554, 9.063, 6.547], [4.053, 5.373, 6.575], [9.689, 1.665, 6.503], [2.808, 3.758, 6.74], [8.417, 0.145, 6.755], [-2.797, 7.458, 6.711], [1.748, 1.884, 7.002], [2.362, 9.247, 7.267], [8.059, 5.523, 7.016], [1.648, 5.58, 7.283], [7.27, 1.881, 7.007], [-4.01, 9.236, 7.201], [4.507, 2.823, 7.648], [5.099, 10.249, 7.706], [-1.056, 6.596, 7.601], [0.892, 7.426, 9.528], [-0.334, 2.49, 8.438], [3.205, 7.174, 8.615], [9.007, 3.665, 8.524], [2.38, 3.586, 8.87], [-3.009, 7.469, 8.805], [1.423, 1.675, 9.126], [2.173, 8.913, 9.382], [7.809, 5.294, 9.095], [6.507, 3.867, 9.353], [2.003, 5.582, 9.38], [7.246, 4.227, 13.963], [4.689, 3.35, 9.599], [-1.095, 6.858, 9.651], [0.033, 5.063, 9.531], [-1.355, 3.656, 9.848], [-2.348, 5.422, 10.205], [4.083, 5.181, 9.772], [6.847, 6.34, 11.572], [3.429, 1.37, 10.891], [-0.423, 9.083, 15.004], [5.475, 3.16, 12.321], [3.002, 6.426, 11.96], [-0.356, 6.374, 12.347], [-2.112, 8.958, 11.271], [1.419, 5.73, 15.322], [5.398, 5.421, 15.063], [9.013, 5.782, 14.664], [0.15, 10.46, 8.799], [6.108, 6.395, 8.339], [-2.621, 10.969, 8.494], [0.228, 0.097, 9.732], [-3.666, 9.392, 9.261], [5.318, 10.369, 9.924], [6.394, 8.669, 9.71], [1.359, 7.77, 13.928], [4.965, 7.09, 9.822], [3.988, 8.858, 10.181], [5.403, 10.735, 12.396], [0.494, 2.703, 11.513], [1.403, 9.679, 11.881], [7.553, 2.292, 15.412], [3.128, 11.778, 9.553], [8.991, 3.062, 12.04], [3.396, 8.815, 14.85]], "held_atoms": [0, 1, 2, 3, 4, 5, 6, 7, 8, 9, 10, 11, 12, 13, 14, 15, 16, 17, 18, 19, 20, 21, 22, 23, 24, 25, 26, 27, 28, 29, 30, 31, 32, 33, 34, 35], "kicked_atoms": [83, 98, 99, 113], "direction_of_the_kick": [0, 0, 1], "moves_of_over_0.2_Å_by_the_end_of_the_trial_at_0.2325_eV": {"Hf 83": [-0.46, -1.12, 3.41], "Br 90": [-0.23, -0.14, 0.01], "Br 91": [0.34, 0.29, 0.23], "Br 93": [-0.98, 0.08, 4.15], "Br 94": [-0.26, -0.22, -0.01], "Br 95": [-0.32, 0.02, 0.11], "Br 97": [-0.19, -0.32, -0.05], "Br 98": [1.27, -3.07, 4.63], "Br 99": [-1.1, -0.5, 2.68], "Hf 107": [-0.06, -0.27, 0.0], "Br 113": [0.51, -0.98, 0.89], "Br 116": [0.1, -0.53, -0.05]}}, "run_times": ["r²SCAN relaxation in VASP (117 atoms): 948 s on 32 vCPUs (Intel Xeon).", "single point in VASP (r²SCAN), 13 runs (112 to 117 atoms): 153 to 840 s each on 32 vCPUs (AMD EPYC, Intel Xeon).", "single points of a free atom or molecule in VASP, in several spin states (r²SCAN), 10 runs (4 to 5 atoms): 133 to 504 s each on 16 vCPUs (AMD EPYC, Intel Xeon).", "a leg of a r²SCAN trajectory in VASP, 48 runs (117 atoms): 308 to 4,981 s each on 32 vCPUs (AMD EPYC, Intel Xeon).", "single points in VASP (r²SCAN, r²SCAN+rVV10, PBEsol, RPBE), 2 runs (113 to 117 atoms): 301 to 781 s each on 32 vCPUs (AMD EPYC, Intel Xeon).", "single points of a free atom or molecule in VASP, in several spin states (r²SCAN, r²SCAN+rVV10, PBEsol, RPBE) (4 atoms): 278 s on 16 vCPUs (AMD EPYC).", "r²SCAN single point in VASP, with Bader's charges by critic2 (117 atoms): 162 s on 32 vCPUs (AMD EPYC).", "single points in VASP (r²SCAN, HSE06), 2 runs (113 to 117 atoms): 1,646 to 2,652 s each on 32 vCPUs (AMD EPYC, Intel Xeon).", "single points of a free atom or molecule in VASP, in several spin states (r²SCAN, HSE06) (4 atoms): 301 s on 16 vCPUs (AMD EPYC)."]}